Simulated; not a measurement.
{"formula": "VRhH", "space_group": "P4/mmm", "property": "orbital make-up of the electronic states", "method": {"name": "r²SCAN, with Löwdin's projections of the states", "program": "our DFT code", "known_error": "In our tests on 61 crystals, our DFT code and VASP agreed within 0.05 eV on a centre and 1 point on a share nine times in ten, but another choice of orbitals often changes a share by 10 to 60% of itself, and typically moves a centre by 0.1 eV, or by 0.3 for an early metal's d and 0.7 for a metal's p."}, "notes": ["Our DFT code projects the states on free atoms' orbitals, made orthogonal by Löwdin's method, and our own script averages over energy, so counts and shares are approximate.", "A shell's centre is the mean energy of the middle 80% of its filled states, over all its element's atoms, and its marks are the means around their 10% and 90% points. Its count includes its share of the bonds, so a formally empty shell has one too.", "Energies are from the Fermi level, and states are counted down to −12 eV, or −17 for V 3d. A shell may have gaps between its marks, so its centre is a mean and needn't be a level. Weight in a distant band can pull a mark far out, and the centre too.", "Densities of states are of both spins, and are converged to about 5%, except beside narrow peaks and in dips. Those at the Fermi level are averaged over about 0.1 eV, so beside a steep edge they take in its tail.", "The rest of the states lies in shells that aren't named, such as most elements' outer s, or in no orbital, as between the atoms. Most metals' empty p shells aren't projected on, so their neighbours' counts and shares take in part of that weight."], "caution": "The crystal's structure or ground state is in some doubt; see the notes after the results.", "values": {"filled_shells": {"V 3d": {"electrons_per_atom": 3.9, "centre_eV": -2.09, "lower_mark_eV": -5.6, "upper_mark_eV": -0.4}, "Rh 4d": {"electrons_per_atom": 8.2, "centre_eV": -3.19, "lower_mark_eV": -5.2, "upper_mark_eV": -1.2}, "H 1s": {"electrons_per_atom": 1.1, "centre_eV": -8.2, "lower_mark_eV": -9.6, "upper_mark_eV": -5.1}}, "states_at_the_fermi_level_per_eV_per_atom": 0.41, "mean_states_per_eV_per_atom_in_ranges_from_the_fermi_level": {"−1.5 to 0 eV": 0.74, "−0.3 to 0 eV": 0.43, "0 to 0.3 eV": 0.45, "0 to 1.5 eV": 0.81}, "shares_at_the_fermi_level_percent": {"V 3d": 67, "Rh 4d": 23, "H 1s": 1, "the rest": 9}, "states_at_the_fermi_level_per_eV_per_atom_of_its_element": {"V 3d": 0.82, "Rh 4d": 0.29, "H 1s": 0.008}}, "structure": {"cell": {"a": 2.76, "c": 3.793}, "sites": [["V", "1a", 0, 0, 0], ["Rh", "1d", 0.5, 0.5, 0.5], ["H", "1c", 0.5, 0.5, 0]], "relaxed_in": "r²SCAN", "starting_structure": "a calculated one from the Open Quantum Materials Database"}, "ground_state": {"method": "r²SCAN", "program": "our DFT code", "energy_above_hull_meV_per_atom": 22, "magnetic_order": "antiferromagnetic"}, "notes_on_the_results": {"notes": ["Within 1.5 eV of the Fermi level the density of states, per eV and atom and averaged over about 0.1 eV, is highest (1.24) at +1.20 eV. Within 1.5 eV of the Fermi level it is lowest (0.40) at −0.10 eV.", "The remaining notes are on the crystal's structure and ground state.", "Only some starts reach its moments, and DFT often gives such a metal moments that the real one lacks, so this one's may not be real."]}, "run_times": {"this_property": ["Our DFT code, r²SCAN single point with density of states (6 atoms, 9×9×9 k-mesh, 17×17×17 k-mesh for the density of states, spin-polarised): 9 s on 16 vCPUs (Intel Xeon)."]}}